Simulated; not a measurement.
{"material": "amorphous Hf₀.₈Y₀.₂O₁.₃₈N₀.₃₅ on GaN", "family": "amorphous insulators on GaN and silicon carbide", "design": {"channel": "GaN", "host": "Hf", "guest": "Y", "share": 0.2, "nitrogen": 0.2}, "what": "one periodic stack of amorphous Hf₀.₈Y₀.₂O₁.₃₈N₀.₃₅ and GaN(0001), with two interfaces", "formula": "Ga120Hf32Y8H18N136O61", "method": "Quenched from the melt with the learned potential PET-MAD, and partly relaxed in r²SCAN with the channel's inner planes held. The barriers use this stack's line-up, HSE06 edges for the channel, and dielectric-dependent PBE0 edges for the vibrating glass. The channel is two mirrored halves, whose backs are capped with hydrogen and face each other across a gap.", "check_against_measurements": {"summary": "Barriers for holes were compared with 18 photoemission values from three groups, mostly of simple oxides on GaN. A change of insulator within one group's values was 0.63 eV off, against 1.03 eV for predicting no change, but among the metal oxides alone it was hardly better than predicting no change. Barriers for electrons failed the same check (1.6 eV off, no better than no change), and oxynitrides, the interface's own dipole and the other properties are unchecked.", "properties": {"barrier for holes": {"bar": "missed, with an error in a change of 0.63 eV, where 0.5 was allowed and predicting no change gives 1.03", "least_change_taken_as_resolved": "0.65 eV"}}, "failed": {"barrier for electrons": "an error in a change of 1.63 eV, against a bar of 0.50 and 1.60 for predicting no change"}}, "known_limit": "Against 12 measured cases on GaN and SiC, ten of this method's conduction edges were within about 0.8 eV, as often high as low. MgO's was about 3 eV too low, and that of an oxide of Al and Ti 1.5 eV too high. So a change in the barrier for electrons between insulators was no better than predicting none.", "caveats": ["By our own rule, a cell is partly crystallised if its cations' strongest Bragg peak is over half a perfect crystal's. Glassy ones have 0.15 to 0.4 of it, and some lie between.", "The hybrid's gaps of these glasses can miss those of real films by about 2 eV either way. Silica's is 9.9 eV against a measured 8.9 (Afanas'ev and Stesmans, 2000), and MgO's barriers on GaN are 2.3 eV for holes and 0.1 for electrons, against a measured 1.2 and 2.8 (Supardan and colleagues, 2019)."], "against_photoemission": "This very pair wasn't compared. In the check's HfO₂ on GaN, the barrier for holes is 0.31 eV above the median of 2 series of measurements (whose values span 1.3 eV). Nitrogen moves the valence edge, and this design may miss by another amount.", "quench_ps": 13.8, "partly_crystallised": false, "strongest_bragg_peak_of_the_cations": 0.255, "barriers_ev": {"electrons": 1.341, "holes": 0.268}, "r2scan_gap_at_one_k_point_ev": 2.142, "largest_force_left_ev_angstrom": 0.114, "structure_from_learned_potential": {"lattice_angstrom": [[9.567, 5.524, 0.0], [-9.567, 5.524, 0.0], [0.0, 0.0, 45.061]], "sites_fractional": [["Ga", 0.0, 0.5039, 0.6196], ["Ga", 0.1693, 0.8345, 0.6218], ["Ga", 0.0055, 0.0015, 0.6205], ["Ga", 0.1704, 0.332, 0.6223], ["Ga", 0.3327, 0.6705, 0.6222], ["Ga", 0.3412, 0.1676, 0.6254], ["Ga", 0.5063, 0.5005, 0.622], ["Ga", 0.6663, 0.8295, 0.6211], ["Ga", 0.5015, 0.0013, 0.624], ["Ga", 0.6724, 0.336, 0.625], ["Ga", 0.8361, 0.6672, 0.6213], ["Ga", 0.8356, 0.1691, 0.6237], ["N", 0.1683, 0.6688, 0.6073], ["N", 0.3363, 0.0008, 0.609], ["N", 0.1744, 0.1689, 0.6081], ["N", 0.3373, 0.5032, 0.6097], ["N", 0.5004, 0.8347, 0.6086], ["N", 0.5046, 0.3337, 0.6091], ["N", 0.6679, 0.666, 0.6071], ["N", 0.8353, 0.0017, 0.6096], ["N", 0.6687, 0.1671, 0.6094], ["N", 0.8323, 0.4997, 0.6071], ["N", 0.0041, 0.8347, 0.6071], ["N", 0.003, 0.334, 0.6092], ["Ga", 0.1671, 0.6675, 0.5643], ["Ga", 0.334, 0.0007, 0.5655], ["Ga", 0.1688, 0.1672, 0.565], ["Ga", 0.3342, 0.5006, 0.5654], ["Ga", 0.4998, 0.834, 0.5651], ["Ga", 0.5007, 0.3328, 0.5656], ["Ga", 0.6667, 0.6662, 0.5643], ["Ga", 0.8336, 0.0006, 0.5652], ["Ga", 0.6667, 0.167, 0.5657], ["Ga", 0.8319, 0.4994, 0.5645], ["Ga", 0.0006, 0.8332, 0.5644], ["Ga", 0.0002, 0.3327, 0.5651], ["N", 0.0, 0.5, 0.5508], ["N", 0.1667, 0.8333, 0.5508], ["N", 0.0, 0.0, 0.5508], ["N", 0.1667, 0.3333, 0.5508], ["N", 0.3333, 0.6667, 0.5508], ["N", 0.3333, 0.1667, 0.5508], ["N", 0.5, 0.5, 0.5508], ["N", 0.6667, 0.8333, 0.5508], ["N", 0.5, 0.0, 0.5508], ["N", 0.6667, 0.3333, 0.5508], ["N", 0.8333, 0.6667, 0.5508], ["N", 0.8333, 0.1667, 0.5508], ["Ga", 0.0, 0.5, 0.5074], ["Ga", 0.1667, 0.8333, 0.5074], ["Ga", 0.0, 0.0, 0.5074], ["Ga", 0.1667, 0.3333, 0.5074], ["Ga", 0.3333, 0.6667, 0.5074], ["Ga", 0.3333, 0.1667, 0.5074], ["Ga", 0.5, 0.5, 0.5074], ["Ga", 0.6667, 0.8333, 0.5074], ["Ga", 0.5, 0.0, 0.5074], ["Ga", 0.6667, 0.3333, 0.5074], ["Ga", 0.8333, 0.6667, 0.5074], ["Ga", 0.8333, 0.1667, 0.5074], ["N", 0.1667, 0.6667, 0.4932], ["N", 0.3333, 1.0, 0.4932], ["N", 0.1667, 0.1667, 0.4932], ["N", 0.3333, 0.5, 0.4932], ["N", 0.5, 0.8333, 0.4932], ["N", 0.5, 0.3333, 0.4932], ["N", 0.6667, 0.6667, 0.4932], ["N", 0.8333, 1.0, 0.4932], ["N", 0.6667, 0.1667, 0.4932], ["N", 0.8333, 0.5, 0.4932], ["N", 0.0, 0.8333, 0.4932], ["N", 1.0, 0.3333, 0.4932], ["Ga", 0.1667, 0.6667, 0.4497], ["Ga", 0.3333, 1.0, 0.4497], ["Ga", 0.1667, 0.1667, 0.4497], ["Ga", 0.3333, 0.5, 0.4497], ["Ga", 0.5, 0.8333, 0.4497], ["Ga", 0.5, 0.3333, 0.4497], ["Ga", 0.6667, 0.6667, 0.4497], ["Ga", 0.8333, 1.0, 0.4497], ["Ga", 0.6667, 0.1667, 0.4497], ["Ga", 0.8333, 0.5, 0.4497], ["Ga", 0.0, 0.8333, 0.4497], ["Ga", 1.0, 0.3333, 0.4497], ["N", 0.0, 0.5, 0.4355], ["N", 0.1667, 0.8333, 0.4355], ["N", 0.0, 0.0, 0.4355], ["N", 0.1667, 0.3333, 0.4355], ["N", 0.3333, 0.6667, 0.4355], ["N", 0.3333, 0.1667, 0.4355], ["N", 0.5, 0.5, 0.4355], ["N", 0.6667, 0.8333, 0.4355], ["N", 0.5, 0.0, 0.4355], ["N", 0.6667, 0.3333, 0.4355], ["N", 0.8333, 0.6667, 0.4355], ["N", 0.8333, 0.1667, 0.4355], ["Ga", 0.0, 0.5, 0.3921], ["Ga", 0.1667, 0.8333, 0.3921], ["Ga", 0.0, 0.0, 0.3921], ["Ga", 0.1667, 0.3333, 0.3921], ["Ga", 0.3333, 0.6667, 0.3921], ["Ga", 0.3333, 0.1667, 0.3921], ["Ga", 0.5, 0.5, 0.3921], ["Ga", 0.6667, 0.8333, 0.3921], ["Ga", 0.5, 0.0, 0.3921], ["Ga", 0.6667, 0.3333, 0.3921], ["Ga", 0.8333, 0.6667, 0.3921], ["Ga", 0.8333, 0.1667, 0.3921], ["N", 0.1667, 0.6667, 0.3779], ["N", 0.3333, 1.0, 0.3779], ["N", 0.1667, 0.1667, 0.3779], ["N", 0.3333, 0.5, 0.3779], ["N", 0.5, 0.8333, 0.3779], ["N", 0.5, 0.3333, 0.3779], ["N", 0.6667, 0.6667, 0.3779], ["N", 0.8333, 1.0, 0.3779], ["N", 0.6667, 0.1667, 0.3779], ["N", 0.8333, 0.5, 0.3779], ["N", 0.0, 0.8333, 0.3779], ["N", 1.0, 0.3333, 0.3779], ["H", 0.3333, 1.0, 0.3553], ["H", 0.1667, 0.1667, 0.3553], ["H", 0.3333, 0.5, 0.3553], ["H", 0.5, 0.8333, 0.3553], ["H", 0.6667, 0.6667, 0.3553], ["H", 0.6667, 0.1667, 0.3553], ["H", 0.8333, 0.5, 0.3553], ["H", 0.0, 0.8333, 0.3553], ["H", 1.0, 0.3333, 0.3553], ["Ga", 0.9977, 0.5005, 1.0], ["Ga", 0.1672, 0.8317, 0.0005], ["Ga", 0.9988, 0.9955, 0.0009], ["Ga", 0.1622, 0.3335, 0.9991], ["Ga", 0.3356, 0.6649, 0.0008], ["Ga", 0.3284, 0.1632, 0.9995], ["Ga", 0.4956, 0.491, 0.9974], ["Ga", 0.6617, 0.8261, 0.9995], ["Ga", 0.4959, 0.9995, 0.0006], ["Ga", 0.6645, 0.3288, 0.002], ["Ga", 0.829, 0.6621, 0.0014], ["Ga", 0.8287, 0.161, 0.0033], ["N", 0.1683, 0.6664, 0.0141], ["N", 0.3295, 0.998, 0.0147], ["N", 0.1612, 0.1657, 0.0137], ["N", 0.3323, 0.496, 0.0139], ["N", 0.4994, 0.834, 0.0139], ["N", 0.4966, 0.3284, 0.0141], ["N", 0.6606, 0.6591, 0.0139], ["N", 0.8309, 0.9926, 0.0146], ["N", 0.6627, 0.1625, 0.0157], ["N", 0.8313, 0.4974, 0.0148], ["N", 0.9987, 0.8292, 0.0142], ["N", 0.9964, 0.332, 0.0139], ["Ga", 0.1673, 0.6669, 0.0576], ["Ga", 0.333, 0.0001, 0.0578], ["Ga", 0.1662, 0.167, 0.0573], ["Ga", 0.3337, 0.4992, 0.0573], ["Ga", 0.5002, 0.8337, 0.0575], ["Ga", 0.4993, 0.3332, 0.0574], ["Ga", 0.6652, 0.6652, 0.0573], ["Ga", 0.833, 0.9982, 0.0579], ["Ga", 0.6657, 0.1661, 0.0585], ["Ga", 0.8335, 0.4997, 0.058], ["Ga", 0.0002, 0.8329, 0.0578], ["Ga", 0.0005, 0.3338, 0.0576], ["N", 0.0, 0.5, 0.0718], ["N", 0.1667, 0.8333, 0.0718], ["N", 0.0, 0.0, 0.0718], ["N", 0.1667, 0.3333, 0.0718], ["N", 0.3333, 0.6667, 0.0718], ["N", 0.3333, 0.1667, 0.0718], ["N", 0.5, 0.5, 0.0718], ["N", 0.6667, 0.8333, 0.0718], ["N", 0.5, 0.0, 0.0718], ["N", 0.6667, 0.3333, 0.0718], ["N", 0.8333, 0.6667, 0.0718], ["N", 0.8333, 0.1667, 0.0718], ["Ga", 0.0, 0.5, 0.1153], ["Ga", 0.1667, 0.8333, 0.1153], ["Ga", 0.0, 0.0, 0.1153], ["Ga", 0.1667, 0.3333, 0.1153], ["Ga", 0.3333, 0.6667, 0.1153], ["Ga", 0.3333, 0.1667, 0.1153], ["Ga", 0.5, 0.5, 0.1153], ["Ga", 0.6667, 0.8333, 0.1153], ["Ga", 0.5, 0.0, 0.1153], ["Ga", 0.6667, 0.3333, 0.1153], ["Ga", 0.8333, 0.6667, 0.1153], ["Ga", 0.8333, 0.1667, 0.1153], ["N", 0.1667, 0.6667, 0.1295], ["N", 0.3333, 1.0, 0.1295], ["N", 0.1667, 0.1667, 0.1295], ["N", 0.3333, 0.5, 0.1295], ["N", 0.5, 0.8333, 0.1295], ["N", 0.5, 0.3333, 0.1295], ["N", 0.6667, 0.6667, 0.1295], ["N", 0.8333, 1.0, 0.1295], ["N", 0.6667, 0.1667, 0.1295], ["N", 0.8333, 0.5, 0.1295], ["N", 0.0, 0.8333, 0.1295], ["N", 1.0, 0.3333, 0.1295], ["Ga", 0.1667, 0.6667, 0.1729], ["Ga", 0.3333, 1.0, 0.1729], ["Ga", 0.1667, 0.1667, 0.1729], ["Ga", 0.3333, 0.5, 0.1729], ["Ga", 0.5, 0.8333, 0.1729], ["Ga", 0.5, 0.3333, 0.1729], ["Ga", 0.6667, 0.6667, 0.1729], ["Ga", 0.8333, 1.0, 0.1729], ["Ga", 0.6667, 0.1667, 0.1729], ["Ga", 0.8333, 0.5, 0.1729], ["Ga", 0.0, 0.8333, 0.1729], ["Ga", 1.0, 0.3333, 0.1729], ["N", 0.0, 0.5, 0.1871], ["N", 0.1667, 0.8333, 0.1871], ["N", 0.0, 0.0, 0.1871], ["N", 0.1667, 0.3333, 0.1871], ["N", 0.3333, 0.6667, 0.1871], ["N", 0.3333, 0.1667, 0.1871], ["N", 0.5, 0.5, 0.1871], ["N", 0.6667, 0.8333, 0.1871], ["N", 0.5, 0.0, 0.1871], ["N", 0.6667, 0.3333, 0.1871], ["N", 0.8333, 0.6667, 0.1871], ["N", 0.8333, 0.1667, 0.1871], ["Ga", 0.0, 0.5, 0.2305], ["Ga", 0.1667, 0.8333, 0.2305], ["Ga", 0.0, 0.0, 0.2305], ["Ga", 0.1667, 0.3333, 0.2305], ["Ga", 0.3333, 0.6667, 0.2305], ["Ga", 0.3333, 0.1667, 0.2305], ["Ga", 0.5, 0.5, 0.2305], ["Ga", 0.6667, 0.8333, 0.2305], ["Ga", 0.5, 0.0, 0.2305], ["Ga", 0.6667, 0.3333, 0.2305], ["Ga", 0.8333, 0.6667, 0.2305], ["Ga", 0.8333, 0.1667, 0.2305], ["N", 0.1667, 0.6667, 0.2448], ["N", 0.3333, 1.0, 0.2448], ["N", 0.1667, 0.1667, 0.2448], ["N", 0.3333, 0.5, 0.2448], ["N", 0.5, 0.8333, 0.2448], ["N", 0.5, 0.3333, 0.2448], ["N", 0.6667, 0.6667, 0.2448], ["N", 0.8333, 1.0, 0.2448], ["N", 0.6667, 0.1667, 0.2448], ["N", 0.8333, 0.5, 0.2448], ["N", 0.0, 0.8333, 0.2448], ["N", 1.0, 0.3333, 0.2448], ["H", 0.3333, 1.0, 0.2674], ["H", 0.1667, 0.1667, 0.2674], ["H", 0.3333, 0.5, 0.2674], ["H", 0.5, 0.8333, 0.2674], ["H", 0.6667, 0.6667, 0.2674], ["H", 0.6667, 0.1667, 0.2674], ["H", 0.8333, 0.5, 0.2674], ["H", 0.0, 0.8333, 0.2674], ["H", 1.0, 0.3333, 0.2674], ["O", 0.4362, 0.2032, 0.8424], ["O", 0.912, 0.6595, 0.9007], ["O", 0.3363, 0.3133, 0.7187], ["Hf", 0.5339, 0.3304, 0.6909], ["Hf", 0.8968, 0.0921, 0.8765], ["Hf", 0.0186, 0.8135, 0.8652], ["N", 0.6489, 0.5203, 0.7192], ["N", 0.7626, 0.0298, 0.7371], ["Hf", 0.3679, 0.1991, 0.7555], ["O", 0.9917, 0.5167, 0.6606], ["N", 0.4913, 0.1796, 0.7231], ["N", 0.1027, 0.2106, 0.8861], ["Hf", 0.5091, 0.5381, 0.7482], ["Hf", 0.1045, 0.5864, 0.8088], ["N", 0.1763, 0.4598, 0.7903], ["O", 0.1671, 0.3548, 0.9572], ["O", 0.8355, 0.1793, 0.6666], ["Hf", 0.7063, 0.0138, 0.8172], ["O", 0.766, 0.9122, 0.785], ["N", 0.8583, 0.9012, 0.8954], ["O", 0.5511, 0.9757, 0.7877], ["O", 0.7277, 0.1286, 0.855], ["O", 0.1684, 0.8228, 0.6641], ["N", 0.5295, 0.6724, 0.7821], ["Hf", 0.5801, 0.3848, 0.8142], ["O", 0.1807, 0.9922, 0.7114], ["O", 0.7065, 0.3694, 0.8433], ["Hf", 0.3062, 0.3157, 0.9348], ["Hf", 0.5822, 0.8582, 0.7542], ["Hf", 0.9203, 0.9963, 0.7479], ["O", 0.5185, 0.5049, 0.6651], ["O", 0.0379, 0.01, 0.6612], ["O", 0.4478, 0.961, 0.8519], ["Y", 0.6971, 0.4886, 0.9306], ["N", 0.4889, 0.4725, 0.9544], ["O", 0.7978, 0.1267, 0.9631], ["Hf", 0.3234, 0.0249, 0.9318], ["Hf", 0.1853, 0.1624, 0.6877], ["Hf", 0.1702, 0.4147, 0.8715], ["N", 0.6931, 0.3429, 0.6669], ["O", 0.6811, 0.3229, 0.9608], ["O", 0.9757, 0.9642, 0.9579], ["Hf", 0.8134, 0.9729, 0.9391], ["Y", 0.6617, 0.1693, 0.7537], ["Hf", 0.003, 0.8364, 0.6854], ["N", 0.2366, 0.0248, 0.7742], ["O", 0.0498, 0.6697, 0.847], ["O", 0.0797, 0.4592, 0.708], ["O", 0.1678, 0.8504, 0.9579], ["O", 0.6145, 0.5913, 0.9025], ["N", 0.3634, 0.1691, 0.6675], ["O", 0.2555, 0.7137, 0.9042], ["O", 0.6459, 0.8083, 0.662], ["Y", 0.3419, 0.5125, 0.6859], ["Y", 0.6757, 0.9812, 0.6894], ["O", 0.5594, 0.5451, 0.8324], ["O", 0.8218, 0.2048, 0.794], ["Hf", 0.6911, 0.7402, 0.8719], ["O", 0.2415, 0.7783, 0.7962], ["O", 0.2591, 0.3362, 0.8384], ["O", 0.8382, 0.7482, 0.8412], ["O", 0.3566, 0.2118, 0.9012], ["Y", 0.9012, 0.4668, 0.8716], ["Y", 0.1364, 0.3555, 0.7434], ["O", 0.8595, 0.8549, 0.7102], ["Hf", 0.8637, 0.3561, 0.6865], ["Y", 0.3566, 0.9991, 0.8098], ["Hf", 0.168, 0.5419, 0.9345], ["Hf", 0.3955, 0.7817, 0.8729], ["O", 0.6363, 0.8305, 0.8396], ["O", 0.4871, 0.0259, 0.9595], ["O", 0.9171, 0.0766, 0.8326], ["O", 0.9831, 0.5817, 0.7761], ["Hf", 0.5818, 0.1755, 0.8675], ["Y", 0.1292, 0.8144, 0.7566], ["O", 0.3, 0.6578, 0.6638], ["O", 0.1908, 0.3237, 0.6635], ["O", 0.778, 0.0972, 0.91], ["O", 0.7092, 0.3183, 0.9019], ["Hf", 0.012, 0.2615, 0.8089], ["O", 0.5471, 0.7821, 0.8957], ["N", 0.8432, 0.6938, 0.6618], ["O", 0.3988, 0.3785, 0.7811], ["O", 0.3356, 0.5334, 0.7331], ["O", 0.2607, 0.8007, 0.7196], ["O", 0.5241, 0.2164, 0.7852], ["O", 0.3179, 0.6117, 0.8459], ["O", 0.9862, 0.6772, 0.7153], ["Hf", 0.147, 0.6518, 0.6906], ["O", 0.3482, 0.6555, 0.9592], ["O", 0.8065, 0.3711, 0.73], ["N", 0.3049, 0.1578, 0.9582], ["O", 0.1447, 0.9241, 0.9034], ["O", 0.0375, 0.4295, 0.9013], ["Hf", 0.3707, 0.5195, 0.81], ["O", 0.839, 0.6595, 0.9598], ["Hf", 0.6659, 0.1643, 0.9363], ["Hf", 0.7331, 0.7189, 0.7997], ["Hf", 0.3749, 0.9964, 0.6983], ["O", 0.498, 0.0683, 0.9061], ["O", 0.1606, 0.9853, 0.8441], ["Hf", 0.6927, 0.6826, 0.6882], ["O", 0.5003, 0.99, 0.6654], ["O", 0.0485, 0.1679, 0.7743], ["O", 0.5779, 0.7295, 0.7202], ["O", 0.0455, 0.1511, 0.718], ["O", 0.0212, 0.5285, 0.9599], ["O", 0.8961, 0.7851, 0.766], ["O", 0.3136, 0.4924, 0.9085], ["Hf", 0.2483, 0.1736, 0.8632], ["Hf", 0.8229, 0.5561, 0.7467], ["N", 0.6904, 0.5275, 0.7815], ["Hf", 0.5023, 0.65, 0.9334], ["Hf", 0.9942, 0.809, 0.9353], ["N", 0.6538, 0.8111, 0.9573], ["O", 0.5171, 0.9587, 0.7246], ["N", 0.023, 0.4032, 0.8416]]}, "structure_after_r2scan": {"lattice_angstrom": [[9.567, 5.524, 0.0], [-9.567, 5.524, 0.0], [0.0, 0.0, 45.061]], "sites_fractional": [["Ga", 0.9992, 0.5034, 0.62], ["Ga", 0.1679, 0.834, 0.622], ["Ga", 0.0052, 0.0017, 0.6204], ["Ga", 0.1692, 0.3317, 0.6221], ["Ga", 0.3313, 0.6703, 0.6226], ["Ga", 0.3405, 0.1678, 0.6257], ["Ga", 0.5055, 0.5004, 0.622], ["Ga", 0.6641, 0.8289, 0.621], ["Ga", 0.5, 0.0009, 0.6242], ["Ga", 0.6723, 0.3355, 0.6251], ["Ga", 0.835, 0.6676, 0.6217], ["Ga", 0.8342, 0.1679, 0.6238], ["N", 0.1672, 0.6682, 0.6075], ["N", 0.3351, 0.0005, 0.6091], ["N", 0.1737, 0.1691, 0.608], ["N", 0.3365, 0.5033, 0.6097], ["N", 0.4985, 0.8343, 0.6086], ["N", 0.5045, 0.3339, 0.6091], ["N", 0.6669, 0.6659, 0.607], ["N", 0.8342, 0.0008, 0.6095], ["N", 0.6678, 0.1661, 0.6093], ["N", 0.8324, 0.5003, 0.6073], ["N", 0.0036, 0.8348, 0.6072], ["N", 0.0017, 0.3335, 0.6092], ["Ga", 0.167, 0.6674, 0.5645], ["Ga", 0.3338, 0.0007, 0.5657], ["Ga", 0.1689, 0.1673, 0.5651], ["Ga", 0.3342, 0.5008, 0.5655], ["Ga", 0.4994, 0.834, 0.5652], ["Ga", 0.5007, 0.3328, 0.5658], ["Ga", 0.6667, 0.6662, 0.5645], ["Ga", 0.8335, 0.0006, 0.5653], ["Ga", 0.6664, 0.1668, 0.5659], ["Ga", 0.832, 0.4996, 0.5647], ["Ga", 0.0006, 0.8331, 0.5646], ["Ga", 0.0, 0.3328, 0.5652], ["N", 0.0, 0.5, 0.5508], ["N", 0.1667, 0.8333, 0.5508], ["N", 0.0, 0.0, 0.5508], ["N", 0.1667, 0.3333, 0.5508], ["N", 0.3333, 0.6667, 0.5508], ["N", 0.3333, 0.1667, 0.5508], ["N", 0.5, 0.5, 0.5508], ["N", 0.6667, 0.8333, 0.5508], ["N", 0.5, 0.0, 0.5508], ["N", 0.6667, 0.3333, 0.5508], ["N", 0.8333, 0.6667, 0.5508], ["N", 0.8333, 0.1667, 0.5508], ["Ga", 0.0, 0.5, 0.5074], ["Ga", 0.1667, 0.8333, 0.5074], ["Ga", 0.0, 0.0, 0.5074], ["Ga", 0.1667, 0.3333, 0.5074], ["Ga", 0.3333, 0.6667, 0.5074], ["Ga", 0.3333, 0.1667, 0.5074], ["Ga", 0.5, 0.5, 0.5074], ["Ga", 0.6667, 0.8333, 0.5074], ["Ga", 0.5, 0.0, 0.5074], ["Ga", 0.6667, 0.3333, 0.5074], ["Ga", 0.8333, 0.6667, 0.5074], ["Ga", 0.8333, 0.1667, 0.5074], ["N", 0.1667, 0.6667, 0.4932], ["N", 0.3333, 1.0, 0.4932], ["N", 0.1667, 0.1667, 0.4932], ["N", 0.3333, 0.5, 0.4932], ["N", 0.5, 0.8333, 0.4932], ["N", 0.5, 0.3333, 0.4932], ["N", 0.6667, 0.6667, 0.4932], ["N", 0.8333, 1.0, 0.4932], ["N", 0.6667, 0.1667, 0.4932], ["N", 0.8333, 0.5, 0.4932], ["N", 0.0, 0.8333, 0.4932], ["N", 1.0, 0.3333, 0.4932], ["Ga", 0.1667, 0.6667, 0.4497], ["Ga", 0.3333, 1.0, 0.4497], ["Ga", 0.1667, 0.1667, 0.4497], ["Ga", 0.3333, 0.5, 0.4497], ["Ga", 0.5, 0.8333, 0.4497], ["Ga", 0.5, 0.3333, 0.4497], ["Ga", 0.6667, 0.6667, 0.4497], ["Ga", 0.8333, 1.0, 0.4497], ["Ga", 0.6667, 0.1667, 0.4497], ["Ga", 0.8333, 0.5, 0.4497], ["Ga", 0.0, 0.8333, 0.4497], ["Ga", 1.0, 0.3333, 0.4497], ["N", 0.0, 0.5, 0.4355], ["N", 0.1667, 0.8333, 0.4355], ["N", 0.0, 0.0, 0.4355], ["N", 0.1667, 0.3333, 0.4355], ["N", 0.3333, 0.6667, 0.4355], ["N", 0.3333, 0.1667, 0.4355], ["N", 0.5, 0.5, 0.4355], ["N", 0.6667, 0.8333, 0.4355], ["N", 0.5, 0.0, 0.4355], ["N", 0.6667, 0.3333, 0.4355], ["N", 0.8333, 0.6667, 0.4355], ["N", 0.8333, 0.1667, 0.4355], ["Ga", 0.0, 0.5, 0.3921], ["Ga", 0.1667, 0.8333, 0.3921], ["Ga", 0.0, 0.0, 0.3921], ["Ga", 0.1667, 0.3333, 0.3921], ["Ga", 0.3333, 0.6667, 0.3921], ["Ga", 0.3333, 0.1667, 0.3921], ["Ga", 0.5, 0.5, 0.3921], ["Ga", 0.6667, 0.8333, 0.3921], ["Ga", 0.5, 0.0, 0.3921], ["Ga", 0.6667, 0.3333, 0.3921], ["Ga", 0.8333, 0.6667, 0.3921], ["Ga", 0.8333, 0.1667, 0.3921], ["N", 0.1667, 0.6667, 0.3779], ["N", 0.3333, 1.0, 0.3779], ["N", 0.1667, 0.1667, 0.3779], ["N", 0.3333, 0.5, 0.3779], ["N", 0.5, 0.8333, 0.3779], ["N", 0.5, 0.3333, 0.3779], ["N", 0.6667, 0.6667, 0.3779], ["N", 0.8333, 1.0, 0.3779], ["N", 0.6667, 0.1667, 0.3779], ["N", 0.8333, 0.5, 0.3779], ["N", 0.0, 0.8333, 0.3779], ["N", 1.0, 0.3333, 0.3779], ["H", 0.3333, 1.0, 0.3553], ["H", 0.1667, 0.1667, 0.3553], ["H", 0.3333, 0.5, 0.3553], ["H", 0.5, 0.8333, 0.3553], ["H", 0.6667, 0.6667, 0.3553], ["H", 0.6667, 0.1667, 0.3553], ["H", 0.8333, 0.5, 0.3553], ["H", 0.0, 0.8333, 0.3553], ["H", 1.0, 0.3333, 0.3553], ["Ga", 0.9992, 0.5023, 0.9997], ["Ga", 0.1673, 0.8334, 0.9999], ["Ga", 0.9991, 0.9978, 0.0006], ["Ga", 0.1631, 0.3355, 0.9989], ["Ga", 0.336, 0.6665, 0.0008], ["Ga", 0.3294, 0.1651, 0.9992], ["Ga", 0.4967, 0.4931, 0.9975], ["Ga", 0.6629, 0.8277, 0.9993], ["Ga", 0.4967, 0.0009, 0.0001], ["Ga", 0.6656, 0.3306, 0.0017], ["Ga", 0.8307, 0.6643, 0.0012], ["Ga", 0.8292, 0.1628, 0.0028], ["N", 0.1692, 0.6686, 0.0141], ["N", 0.3303, 0.9993, 0.0145], ["N", 0.162, 0.1675, 0.0137], ["N", 0.333, 0.4978, 0.014], ["N", 0.5002, 0.8355, 0.0139], ["N", 0.4978, 0.3301, 0.0141], ["N", 0.6621, 0.6609, 0.014], ["N", 0.8316, 0.9949, 0.0145], ["N", 0.6633, 0.164, 0.0155], ["N", 0.8328, 0.4992, 0.0147], ["N", 0.9999, 0.8318, 0.0141], ["N", 0.9969, 0.3334, 0.0138], ["Ga", 0.1674, 0.6674, 0.0574], ["Ga", 0.333, 0.0002, 0.0575], ["Ga", 0.1662, 0.1673, 0.0572], ["Ga", 0.3338, 0.4994, 0.0572], ["Ga", 0.5003, 0.834, 0.0574], ["Ga", 0.4994, 0.3334, 0.0573], ["Ga", 0.6653, 0.6653, 0.0572], ["Ga", 0.833, 0.9986, 0.0577], ["Ga", 0.6656, 0.1662, 0.0583], ["Ga", 0.8335, 0.4999, 0.0578], ["Ga", 0.0003, 0.8333, 0.0576], ["Ga", 0.0005, 0.3339, 0.0574], ["N", 0.0, 0.5, 0.0718], ["N", 0.1667, 0.8333, 0.0718], ["N", 0.0, 0.0, 0.0718], ["N", 0.1667, 0.3333, 0.0718], ["N", 0.3333, 0.6667, 0.0718], ["N", 0.3333, 0.1667, 0.0718], ["N", 0.5, 0.5, 0.0718], ["N", 0.6667, 0.8333, 0.0718], ["N", 0.5, 0.0, 0.0718], ["N", 0.6667, 0.3333, 0.0718], ["N", 0.8333, 0.6667, 0.0718], ["N", 0.8333, 0.1667, 0.0718], ["Ga", 0.0, 0.5, 0.1153], ["Ga", 0.1667, 0.8333, 0.1153], ["Ga", 0.0, 0.0, 0.1153], ["Ga", 0.1667, 0.3333, 0.1153], ["Ga", 0.3333, 0.6667, 0.1153], ["Ga", 0.3333, 0.1667, 0.1153], ["Ga", 0.5, 0.5, 0.1153], ["Ga", 0.6667, 0.8333, 0.1153], ["Ga", 0.5, 0.0, 0.1153], ["Ga", 0.6667, 0.3333, 0.1153], ["Ga", 0.8333, 0.6667, 0.1153], ["Ga", 0.8333, 0.1667, 0.1153], ["N", 0.1667, 0.6667, 0.1295], ["N", 0.3333, 1.0, 0.1295], ["N", 0.1667, 0.1667, 0.1295], ["N", 0.3333, 0.5, 0.1295], ["N", 0.5, 0.8333, 0.1295], ["N", 0.5, 0.3333, 0.1295], ["N", 0.6667, 0.6667, 0.1295], ["N", 0.8333, 1.0, 0.1295], ["N", 0.6667, 0.1667, 0.1295], ["N", 0.8333, 0.5, 0.1295], ["N", 0.0, 0.8333, 0.1295], ["N", 1.0, 0.3333, 0.1295], ["Ga", 0.1667, 0.6667, 0.1729], ["Ga", 0.3333, 1.0, 0.1729], ["Ga", 0.1667, 0.1667, 0.1729], ["Ga", 0.3333, 0.5, 0.1729], ["Ga", 0.5, 0.8333, 0.1729], ["Ga", 0.5, 0.3333, 0.1729], ["Ga", 0.6667, 0.6667, 0.1729], ["Ga", 0.8333, 1.0, 0.1729], ["Ga", 0.6667, 0.1667, 0.1729], ["Ga", 0.8333, 0.5, 0.1729], ["Ga", 0.0, 0.8333, 0.1729], ["Ga", 1.0, 0.3333, 0.1729], ["N", 0.0, 0.5, 0.1871], ["N", 0.1667, 0.8333, 0.1871], ["N", 0.0, 0.0, 0.1871], ["N", 0.1667, 0.3333, 0.1871], ["N", 0.3333, 0.6667, 0.1871], ["N", 0.3333, 0.1667, 0.1871], ["N", 0.5, 0.5, 0.1871], ["N", 0.6667, 0.8333, 0.1871], ["N", 0.5, 0.0, 0.1871], ["N", 0.6667, 0.3333, 0.1871], ["N", 0.8333, 0.6667, 0.1871], ["N", 0.8333, 0.1667, 0.1871], ["Ga", 0.0, 0.5, 0.2305], ["Ga", 0.1667, 0.8333, 0.2305], ["Ga", 0.0, 0.0, 0.2305], ["Ga", 0.1667, 0.3333, 0.2305], ["Ga", 0.3333, 0.6667, 0.2305], ["Ga", 0.3333, 0.1667, 0.2305], ["Ga", 0.5, 0.5, 0.2305], ["Ga", 0.6667, 0.8333, 0.2305], ["Ga", 0.5, 0.0, 0.2305], ["Ga", 0.6667, 0.3333, 0.2305], ["Ga", 0.8333, 0.6667, 0.2305], ["Ga", 0.8333, 0.1667, 0.2305], ["N", 0.1667, 0.6667, 0.2448], ["N", 0.3333, 1.0, 0.2448], ["N", 0.1667, 0.1667, 0.2448], ["N", 0.3333, 0.5, 0.2448], ["N", 0.5, 0.8333, 0.2448], ["N", 0.5, 0.3333, 0.2448], ["N", 0.6667, 0.6667, 0.2448], ["N", 0.8333, 1.0, 0.2448], ["N", 0.6667, 0.1667, 0.2448], ["N", 0.8333, 0.5, 0.2448], ["N", 0.0, 0.8333, 0.2448], ["N", 1.0, 0.3333, 0.2448], ["H", 0.3333, 1.0, 0.2674], ["H", 0.1667, 0.1667, 0.2674], ["H", 0.3333, 0.5, 0.2674], ["H", 0.5, 0.8333, 0.2674], ["H", 0.6667, 0.6667, 0.2674], ["H", 0.6667, 0.1667, 0.2674], ["H", 0.8333, 0.5, 0.2674], ["H", 0.0, 0.8333, 0.2674], ["H", 1.0, 0.3333, 0.2674], ["O", 0.4392, 0.2163, 0.8421], ["O", 0.9123, 0.6671, 0.9005], ["O", 0.3293, 0.3207, 0.7184], ["Hf", 0.5376, 0.3357, 0.6904], ["Hf", 0.8951, 0.0966, 0.8758], ["Hf", 0.0178, 0.8265, 0.8651], ["N", 0.6455, 0.5246, 0.7189], ["N", 0.7595, 0.0402, 0.7372], ["Hf", 0.37, 0.214, 0.7555], ["O", 0.9901, 0.5134, 0.6609], ["N", 0.4865, 0.1852, 0.7229], ["N", 0.1004, 0.219, 0.8838], ["Hf", 0.5129, 0.552, 0.7486], ["Hf", 0.1031, 0.601, 0.8086], ["N", 0.1742, 0.471, 0.7905], ["O", 0.1687, 0.3576, 0.9574], ["O", 0.8322, 0.1763, 0.6663], ["Hf", 0.687, 0.0214, 0.8191], ["O", 0.7547, 0.9253, 0.7862], ["N", 0.8629, 0.9051, 0.8953], ["O", 0.5406, 0.9836, 0.7871], ["O", 0.7379, 0.1539, 0.8556], ["O", 0.1638, 0.821, 0.664], ["N", 0.5297, 0.684, 0.7826], ["Hf", 0.5822, 0.4019, 0.8141], ["O", 0.1771, 0.9932, 0.7107], ["O", 0.7076, 0.3864, 0.8434], ["Hf", 0.3086, 0.3204, 0.9348], ["Hf", 0.578, 0.8662, 0.7554], ["Hf", 0.9172, 0.0076, 0.7487], ["O", 0.5175, 0.5059, 0.6647], ["O", 0.0386, 0.0129, 0.6609], ["O", 0.4723, 0.9815, 0.8484], ["Y", 0.6986, 0.4942, 0.9307], ["N", 0.4912, 0.4771, 0.9547], ["O", 0.7973, 0.1295, 0.9626], ["Hf", 0.3235, 0.0258, 0.9316], ["Hf", 0.1829, 0.1648, 0.6881], ["Hf", 0.1735, 0.4272, 0.8708], ["N", 0.6948, 0.3423, 0.6668], ["O", 0.6812, 0.3257, 0.9608], ["O", 0.9749, 0.9701, 0.958], ["Hf", 0.8121, 0.975, 0.9383], ["Y", 0.6531, 0.1722, 0.7535], ["Hf", 0.0003, 0.8394, 0.6855], ["N", 0.237, 0.0404, 0.7733], ["O", 0.0447, 0.6807, 0.8465], ["O", 0.0779, 0.4605, 0.7086], ["O", 0.1667, 0.8536, 0.9576], ["O", 0.6132, 0.5927, 0.9022], ["N", 0.3627, 0.1725, 0.6676], ["O", 0.271, 0.7279, 0.9031], ["O", 0.6372, 0.8053, 0.6615], ["Y", 0.34, 0.5119, 0.686], ["Y", 0.6699, 0.9776, 0.6902], ["O", 0.5748, 0.5703, 0.833], ["O", 0.8034, 0.2144, 0.7943], ["Hf", 0.6846, 0.7381, 0.8708], ["O", 0.2367, 0.7934, 0.7963], ["O", 0.281, 0.3604, 0.8401], ["O", 0.8428, 0.7714, 0.8404], ["O", 0.3576, 0.2216, 0.9009], ["Y", 0.9032, 0.4774, 0.8715], ["Y", 0.1431, 0.3648, 0.7441], ["O", 0.8579, 0.8622, 0.7094], ["Hf", 0.8647, 0.353, 0.6867], ["Y", 0.3536, 0.014, 0.8098], ["Hf", 0.1735, 0.5531, 0.9337], ["Hf", 0.4133, 0.8007, 0.8717], ["O", 0.6256, 0.8448, 0.8431], ["O", 0.4879, 0.0268, 0.9591], ["O", 0.9045, 0.0857, 0.8317], ["O", 0.9807, 0.5937, 0.776], ["Hf", 0.5861, 0.1925, 0.8673], ["Y", 0.124, 0.8263, 0.7566], ["O", 0.2957, 0.6564, 0.664], ["O", 0.1886, 0.3243, 0.6631], ["O", 0.774, 0.0976, 0.9094], ["O", 0.7107, 0.3261, 0.9022], ["Hf", 0.991, 0.2686, 0.8085], ["O", 0.5517, 0.7867, 0.8967], ["N", 0.8409, 0.6958, 0.662], ["O", 0.3976, 0.3929, 0.7812], ["O", 0.34, 0.5468, 0.7329], ["O", 0.2557, 0.8033, 0.72], ["O", 0.5227, 0.2317, 0.7851], ["O", 0.3223, 0.6278, 0.8458], ["O", 0.9825, 0.6804, 0.7156], ["Hf", 0.1447, 0.6538, 0.6913], ["O", 0.351, 0.6616, 0.9595], ["O", 0.8022, 0.3726, 0.7295], ["N", 0.3085, 0.1617, 0.958], ["O", 0.147, 0.9301, 0.9035], ["O", 0.0429, 0.4441, 0.9008], ["Hf", 0.3667, 0.5315, 0.8098], ["O", 0.8434, 0.6641, 0.9599], ["Hf", 0.6656, 0.1677, 0.9356], ["Hf", 0.7383, 0.7353, 0.7993], ["Hf", 0.3726, 0.9999, 0.6986], ["O", 0.4969, 0.0737, 0.9049], ["O", 0.1665, 0.997, 0.8444], ["Hf", 0.6908, 0.6876, 0.6881], ["O", 0.496, 0.9897, 0.6655], ["O", 0.0391, 0.1794, 0.7751], ["O", 0.5846, 0.7419, 0.721], ["O", 0.0457, 0.1567, 0.7188], ["O", 0.0269, 0.533, 0.96], ["O", 0.9, 0.8108, 0.767], ["O", 0.3136, 0.4971, 0.9091], ["Hf", 0.2531, 0.1877, 0.8629], ["Hf", 0.82, 0.5541, 0.7456], ["N", 0.6931, 0.5427, 0.7808], ["Hf", 0.5032, 0.6544, 0.9333], ["Hf", 0.993, 0.8162, 0.9345], ["N", 0.6566, 0.813, 0.9575], ["O", 0.5131, 0.9631, 0.7244], ["N", 0.0268, 0.4179, 0.8414]]}, "definitions": "The barrier for holes is the channel's valence edge less the insulator's, and that for electrons is the insulator's conduction edge less the channel's. By our own rule, the glass's valence edge passes over one filled level for every 20 anions, which in oxides usually puts it 0.2 to 0.7 eV under the highest, and with nitrogen can put it further. Its conduction edge passes over up to as many empty levels that are spread over fewer than ten atoms.", "run_times": ["r²SCAN and HSE06 on the channel's crystal (4 atoms): 11 s on 16 vCPUs (Intel Xeon).", "melt, quench and vibrations of the glass with PET-MAD, 6 runs (101 atoms): 1,137 to 1,659 s each on 4 vCPUs (AMD EPYC, Intel Xeon).", "r²SCAN relaxation of the glass in the DFT code, 6 runs (101 atoms): 248 to 1,466 s each on 16 vCPUs (Intel Xeon).", "levels of the glass in the DFT code, once with HSE06 and twice with dielectric-dependent PBE0, 6 runs (101 atoms): 626 to 1,851 s each on 16 vCPUs (Intel Xeon).", "melt and quench of the insulator on the channel with PET-MAD, 10 runs (285 atoms): 1,179 to 1,441 s each on 16 vCPUs (AMD EPYC, Intel Xeon).", "r²SCAN relaxation of the stack in the DFT code, 10 runs (375 atoms): 516 to 1,378 s each on 16 vCPUs (Intel Xeon)."]}